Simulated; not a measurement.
{"material": "TiRu on CdS(0001)", "family": "metallic compounds on III–V and II–VI semiconductors", "design": {"semiconductor": "CdS", "face": "(0001)", "contact": "TiRu"}, "name": "TiRu on CdS(0001)", "semiconductor": "CdS", "semiconductor_face": "(0001)", "contact": "TiRu", "contact_structure": "relaxed from COD 1537946", "contact_space_group": "Pm-3m", "spin": "none, so any magnetic order is left out", "terminating_element": null, "segregated_element": null, "method": "Periodic cells of alternating semiconductor and contact, each with two interfaces and its own orientation of the contact, which takes the strain. The learned potential PET-MAD chose each cell's endings and arrangement. Our DFT code then relaxed all but the semiconductor's middle in r²SCAN (PAW, 480 eV). A barrier joins r²SCAN's Fermi level to the bulk's HSE06 band edges through the electrostatic potential in that middle, with spin–orbit coupling in the valence edge. It is the named face's, and the interface energy is the mean of that face's and the opposite one's. The interface energy is against the bulk semiconductor and the strained contact, whose strain energy is the learned potential's, at the chemical potentials given, which are in the middle of any range that is left free, and against the pure element for any added atoms. That with no reservoir has each cell at the potentials that favour it least, of those that the two crystals allow. A relaxation has settled once its forces are under 0.12 eV/Å and the next step promises under 0.03 eV, or once they are under 0.35 eV/Å and two steps have gained under 0.03 eV.", "check_against_measurements": {"summary": "This method failed its comparison with measurements on such contacts. Against 47 published barriers of cleanly laid contacts on III–V crystals, nearly all pure metals and two on an antimony-covered face, it was 0.30 eV off (root mean square), and 0.19 eV too low on average. The difference between two contacts on one crystal was 0.22 eV off, which is worse than the 0.17 eV of predicting none, though the difference between two semiconductors under one metal did beat that. These compounds, the ordered alloys and interface energies are unchecked. So these values are this method's, and aren't known to be a real contact's.", "properties": {}}, "notes": ["with one cell, the barrier is that of the arrangement found, and another search could give a different one", "on this polar face the barrier is rough, as the potential's slope in the semiconductor's middle is followed in a straight line to the face", "every interface is clean and at 0 K; the search lets the outer 3 to 4 Å of each crystal mix, which for a reactive metal can take up most or all of the contact, as that may be only 11 Å thick", "the search is short and can miss the lowest arrangement, and the barriers have no image lowering or band bending", "the k-mesh is shifted to leave out the zone's centre, so states at a band's very edge aren't sampled; a negative barrier means that the Fermi level lies in the band, and its size is rough", "VASP supplied the band edges' small steps from the k-mesh to the true extrema, and the spin–orbit shift", "the search could add or remove outer atoms, so the element that meets the contact needn't be the one that usually ends this face", "the comparison with measurements above has no II–VI crystal; in a separate one, electron barriers on ZnS, ZnTe and CdTe were nearly 0.4 eV too low"], "caution": "Some of these results are doubtful; see the notes after them.", "electron_barrier_eV": 0.17, "hole_barrier_eV": 1.99, "hse06_band_gap_eV": 2.16, "interface_energy_J_per_m2": 0.06, "interface_energy_with_no_reservoir_J_per_m2": 1.45, "values_are": "means over the cells", "cells_without_a_result": 0, "barrier_standard_error_eV": 0.14, "barrier_standard_error_is": "from the 0.14 eV by which such a contact's cells usually scatter", "chemical_potentials_against_the_elements_eV": {"Cd": -0.81, "S": -0.81, "Ti": -0.85, "Ru": -0.85}, "cells": [{"contact_face": "(100)", "contact_strains_percent": [-0.1, -3.8], "area_angstrom2": 90.4, "formula": "Cd42Ru40S52Ti49", "electron_barrier_eV": 0.17, "hole_barrier_eV": 1.99, "interface_energy_J_per_m2": 0.06, "rough_electron_barrier_at_the_opposite_face_eV": -0.19, "depth_of_the_deepest_atom_whose_bonding_differs_from_the_bulks_angstrom": 3.5, "k_mesh": [4, 4, 1], "largest_force_eV_per_angstrom": 0.079, "relaxation_settled": true, "thickest_mixed_layer_angstrom": 0.0, "contact_atoms": 89, "contact_atoms_over_3.6_angstrom_from_the_semiconductors": 55, "structure_from_the_learned_potential": {"lattice_angstrom": [[-8.341, 0.0, 0.0], [2.085, -10.835, 0.0], [1.396, -3.125, 40.161]], "species": ["Ti", "Ti", "Ti", "Ti", "Ti", "Ti", "Ti", "Ti", "Ti", "Ti", "Ru", "Ru", "Ru", "Ru", "Ru", "Ru", "Ru", "Ru", "Ru", "Ru", "Ti", "Ti", "Ti", "Ti", "Ti", "Ti", "Ti", "Ti", "Ti", "S", "S", "S", "S", "S", "S", "S", "S", "Cd", "Cd", "Cd", "Cd", "Cd", "Cd", "S", "S", "S", "S", "S", "S", "Cd", "Cd", "Cd", "Cd", "Cd", "Cd", "S", "S", "S", "S", "S", "S", "Cd", "Cd", "Cd", "Cd", "Cd", "Cd", "S", "S", "S", "S", "S", "S", "Cd", "Cd", "Cd", "Cd", "Cd", "Cd", "S", "S", "S", "S", "S", "S", "Cd", "Cd", "Cd", "Cd", "Cd", "Cd", "S", "S", "S", "S", "S", "S", "Cd", "Cd", "Cd", "Cd", "Cd", "Cd", "S", "S", "S", "S", "S", "S", "Cd", "Cd", "Cd", "Cd", "Cd", "Cd", "S", "S", "S", "S", "S", "S", "S", "S", "Ti", "Ti", "Ti", "Ti", "Ti", "Ti", "Ti", "Ti", "Ti", "Ti", "Ru", "Ru", "Ru", "Ru", "Ru", "Ru", "Ru", "Ru", "Ru", "Ru", "Ti", "Ti", "Ti", "Ti", "Ti", "Ti", "Ti", "Ti", "Ti", "Ti", "Ru", "Ru", "Ru", "Ru", "Ru", "Ru", "Ru", "Ru", "Ru", "Ru", "Ti", "Ti", "Ti", "Ti", "Ti", "Ti", "Ti", "Ti", "Ti", "Ti", "Ru", "Ru", "Ru", "Ru", "Ru", "Ru", "Ru", "Ru", "Ru", "Ru"], "cartesian_positions_angstrom": [[-1.385, -2.338, -17.961], [-7.626, -0.166, -17.903], [-5.56, -2.346, -17.901], [-3.479, -4.506, -17.91], [0.701, -4.522, -17.907], [-3.487, -0.18, -17.917], [-1.394, -6.685, -17.87], [-3.476, -8.84, -17.9], [0.69, -8.845, -17.885], [-5.562, -6.682, -17.812], [-1.377, -4.447, -16.478], [-3.456, -6.661, -16.401], [-1.375, -0.17, -16.419], [-1.378, -8.921, -16.426], [-5.561, -0.172, -16.33], [0.715, -2.316, -16.336], [-3.468, -2.329, -16.321], [0.662, -6.694, -16.296], [-5.572, -4.507, -16.285], [-5.566, -8.847, -16.299], [-1.288, -2.216, -14.871], [-5.667, -2.259, -14.783], [0.446, -4.589, -14.798], [-7.543, 0.037, -14.657], [-3.202, -4.423, -14.783], [0.378, -8.984, -14.653], [-3.46, -0.206, -14.728], [-5.544, -6.897, -14.545], [-3.281, -8.852, -14.722], [-3.117, -6.625, -14.044], [0.459, -6.773, -13.773], [-5.554, -4.48, -13.771], [-1.293, -0.324, -13.392], [-1.321, -3.85, -13.127], [-6.377, -1.28, -12.664], [-1.673, -9.423, -12.956], [-5.123, -8.761, -12.846], [-1.011, -6.716, -11.479], [-6.073, -10.695, -11.324], [-5.367, -3.32, -11.282], [-3.992, -0.615, -11.396], [-3.63, -7.246, -11.251], [-2.62, -3.068, -11.125], [-0.003, -7.246, -9.063], [-6.258, -3.616, -8.946], [-0.015, -0.014, -8.905], [-2.118, -10.788, -8.939], [-2.006, -3.634, -8.766], [-4.25, -7.229, -8.79], [0.07, -4.932, -8.034], [-6.344, -8.417, -8.028], [-2.074, -8.36, -8.04], [-6.232, -1.218, -8.028], [-4.164, -4.8, -8.024], [-2.158, -1.192, -8.02], [-6.256, -8.427, -5.5], [0.0, -4.816, -5.5], [-2.085, -8.427, -5.5], [-4.17, -4.816, -5.5], [-6.256, -1.204, -5.5], [-2.085, -1.204, -5.5], [-4.17, -7.223, -4.666], [-6.256, -3.612, -4.666], [0.0, -7.223, -4.666], [-2.085, -3.612, -4.666], [-2.085, -10.835, -4.666], [0.0, 0.0, -4.666], [-4.17, -7.223, -2.112], [-6.256, -3.612, -2.112], [0.0, -7.223, -2.112], [-2.085, -3.612, -2.112], [-2.085, -10.835, -2.112], [0.0, 0.0, -2.112], [-6.256, -8.427, -1.277], [0.0, -4.816, -1.277], [-2.085, -8.427, -1.277], [-4.17, -4.816, -1.277], [-6.256, -1.204, -1.277], [-2.085, -1.204, -1.277], [-6.256, -8.427, 1.277], [0.0, -4.816, 1.277], [-2.085, -8.427, 1.277], [-4.17, -4.816, 1.277], [-6.256, -1.204, 1.277], [-2.085, -1.204, 1.277], [-4.17, -7.223, 2.112], [-6.256, -3.612, 2.112], [0.0, -7.223, 2.112], [-2.085, -3.612, 2.112], [-2.085, -10.835, 2.112], [0.0, 0.0, 2.112], [-4.17, -7.223, 4.666], [-6.256, -3.612, 4.666], [0.0, -7.223, 4.666], [-2.085, -3.612, 4.666], [-2.085, -10.835, 4.666], [0.0, 0.0, 4.666], [-6.256, -8.427, 5.5], [0.0, -4.816, 5.5], [-2.085, -8.427, 5.5], [-4.17, -4.816, 5.5], [-6.256, -1.204, 5.5], [-2.085, -1.204, 5.5], [-2.098, -8.4, 8.014], [-6.248, -8.438, 8.02], [0.009, -4.873, 8.053], [-4.24, -4.773, 8.12], [-6.241, -1.146, 8.086], [-2.074, -1.279, 8.133], [-6.356, -3.54, 8.794], [-2.037, -10.803, 8.808], [-4.186, -7.209, 8.809], [0.007, -7.28, 8.828], [-0.017, -0.006, 8.908], [-2.062, -3.696, 8.957], [-1.93, -5.069, 11.189], [0.226, -2.497, 11.157], [-2.095, -10.26, 11.324], [-0.06, -7.694, 11.37], [-6.231, -10.03, 11.377], [-4.093, -7.59, 11.374], [-4.196, -3.08, 11.943], [-6.298, -5.421, 11.958], [-6.24, -7.766, 12.658], [-3.922, -5.504, 12.694], [-2.087, -7.838, 12.775], [-1.797, -3.254, 12.767], [-0.002, -9.722, 12.82], [-4.142, -9.685, 12.822], [-0.198, -5.721, 12.866], [-6.528, -3.215, 12.869], [0.019, -0.95, 12.973], [-4.16, -0.992, 13.068], [-6.256, -5.47, 14.428], [-4.158, -3.291, 14.436], [-2.064, -1.114, 14.472], [-6.266, -1.116, 14.488], [-4.166, -7.645, 14.517], [-2.098, -5.495, 14.504], [0.004, -7.662, 14.546], [-0.01, -3.326, 14.543], [-6.248, -9.767, 14.575], [-2.081, -9.787, 14.596], [-4.163, -5.468, 15.988], [-6.24, -7.632, 16.01], [-6.248, -3.311, 16.017], [-2.082, -3.299, 16.017], [-2.087, -7.645, 16.046], [0.004, -5.486, 16.032], [-4.169, -9.802, 16.071], [0.011, -9.808, 16.066], [0.004, -1.135, 16.078], [-4.165, -1.14, 16.081], [-2.083, -5.471, 17.599], [-2.079, -1.142, 17.603], [-4.164, -3.31, 17.574], [-6.246, -5.472, 17.576], [0.009, -7.641, 17.609], [-2.081, -9.81, 17.643], [-6.25, -1.142, 17.612], [0.007, -3.307, 17.605], [-4.167, -7.636, 17.622], [-6.247, -9.806, 17.642], [-4.162, -5.471, 19.136], [-4.164, -1.136, 19.161], [-6.251, -3.303, 19.139], [0.005, -5.472, 19.127], [-2.078, -7.639, 19.156], [-4.163, -9.806, 19.192], [0.006, -1.137, 19.166], [-2.078, -3.304, 19.136], [-6.251, -7.638, 19.147], [0.005, -9.806, 19.172], [-2.082, -5.473, 20.695], [-2.08, -1.137, 20.681], [-4.165, -3.307, 20.687], [-6.243, -5.47, 20.685], [0.008, -7.64, 20.676], [-2.079, -9.805, 20.713], [-6.249, -1.137, 20.718], [0.01, -3.301, 20.684], [-4.165, -7.64, 20.728], [-6.25, -9.809, 20.734]]}, "structure_relaxed_in_r2scan": {"lattice_angstrom": [[-8.341, 0.0, 0.0], [2.085, -10.835, 0.0], [1.388, -3.177, 40.219]], "species": ["Ti", "Ti", "Ti", "Ti", "Ti", "Ti", "Ti", "Ti", "Ti", "Ti", "Ru", "Ru", "Ru", "Ru", "Ru", "Ru", "Ru", "Ru", "Ru", "Ru", "Ti", "Ti", "Ti", "Ti", "Ti", "Ti", "Ti", "Ti", "Ti", "S", "S", "S", "S", "S", "S", "S", "S", "Cd", "Cd", "Cd", "Cd", "Cd", "Cd", "S", "S", "S", "S", "S", "S", "Cd", "Cd", "Cd", "Cd", "Cd", "Cd", "S", "S", "S", "S", "S", "S", "Cd", "Cd", "Cd", "Cd", "Cd", "Cd", "S", "S", "S", "S", "S", "S", "Cd", "Cd", "Cd", "Cd", "Cd", "Cd", "S", "S", "S", "S", "S", "S", "Cd", "Cd", "Cd", "Cd", "Cd", "Cd", "S", "S", "S", "S", "S", "S", "Cd", "Cd", "Cd", "Cd", "Cd", "Cd", "S", "S", "S", "S", "S", "S", "Cd", "Cd", "Cd", "Cd", "Cd", "Cd", "S", "S", "S", "S", "S", "S", "S", "S", "Ti", "Ti", "Ti", "Ti", "Ti", "Ti", "Ti", "Ti", "Ti", "Ti", "Ru", "Ru", "Ru", "Ru", "Ru", "Ru", "Ru", "Ru", "Ru", "Ru", "Ti", "Ti", "Ti", "Ti", "Ti", "Ti", "Ti", "Ti", "Ti", "Ti", "Ru", "Ru", "Ru", "Ru", "Ru", "Ru", "Ru", "Ru", "Ru", "Ru", "Ti", "Ti", "Ti", "Ti", "Ti", "Ti", "Ti", "Ti", "Ti", "Ti", "Ru", "Ru", "Ru", "Ru", "Ru", "Ru", "Ru", "Ru", "Ru", "Ru"], "cartesian_positions_angstrom": [[-1.373, -2.302, -17.994], [-7.621, -0.135, -17.927], [-5.547, -2.312, -17.94], [-3.477, -4.479, -17.922], [0.722, -4.497, -17.925], [-3.469, -0.147, -17.931], [-1.378, -6.666, -17.892], [-3.454, -8.821, -17.907], [0.71, -8.816, -17.895], [-5.549, -6.655, -17.804], [-1.37, -4.419, -16.499], [-3.436, -6.634, -16.447], [-1.349, -0.147, -16.455], [-1.361, -8.876, -16.444], [-5.552, -0.147, -16.372], [0.721, -2.297, -16.386], [-3.459, -2.299, -16.367], [0.666, -6.67, -16.384], [-5.557, -4.461, -16.347], [-5.546, -8.824, -16.34], [-1.309, -2.201, -14.925], [-5.646, -2.204, -14.842], [0.46, -4.531, -14.848], [-7.568, -0.026, -14.684], [-3.178, -4.416, -14.812], [0.623, -9.022, -14.631], [-3.394, -0.113, -14.81], [-5.529, -6.893, -14.565], [-3.318, -8.887, -14.777], [-3.126, -6.633, -14.086], [0.459, -6.739, -13.894], [-5.549, -4.422, -13.838], [-1.311, -0.377, -13.364], [-1.303, -3.859, -13.147], [-6.367, -1.279, -12.638], [-1.68, -9.38, -12.996], [-5.258, -8.796, -12.94], [-1.056, -6.714, -11.59], [-6.109, -10.767, -11.308], [-5.373, -3.326, -11.303], [-4.032, -0.554, -11.464], [-3.714, -7.249, -11.316], [-2.614, -3.019, -11.172], [-0.016, -7.241, -9.082], [-6.27, -3.632, -8.923], [-0.001, -0.01, -8.856], [-2.108, -10.799, -8.938], [-2.032, -3.632, -8.766], [-4.246, -7.243, -8.807], [0.036, -4.929, -8.053], [-6.359, -8.399, -8.043], [-2.067, -8.367, -8.066], [-6.218, -1.232, -8.038], [-4.173, -4.811, -8.041], [-2.149, -1.199, -8.033], [-6.256, -8.427, -5.5], [0.0, -4.816, -5.5], [-2.085, -8.427, -5.5], [-4.17, -4.816, -5.5], [-6.256, -1.204, -5.5], [-2.085, -1.204, -5.5], [-4.17, -7.223, -4.666], [-6.256, -3.612, -4.666], [0.0, -7.223, -4.666], [-2.085, -3.612, -4.666], [-2.085, -10.835, -4.666], [0.0, 0.0, -4.666], [-4.17, -7.223, -2.112], [-6.256, -3.612, -2.112], [0.0, -7.223, -2.112], [-2.085, -3.612, -2.112], [-2.085, -10.835, -2.112], [0.0, 0.0, -2.112], [-6.256, -8.427, -1.277], [0.0, -4.816, -1.277], [-2.085, -8.427, -1.277], [-4.17, -4.816, -1.277], [-6.256, -1.204, -1.277], [-2.085, -1.204, -1.277], [-6.256, -8.427, 1.277], [0.0, -4.816, 1.277], [-2.085, -8.427, 1.277], [-4.17, -4.816, 1.277], [-6.256, -1.204, 1.277], [-2.085, -1.204, 1.277], [-4.17, -7.223, 2.112], [-6.256, -3.612, 2.112], [0.0, -7.223, 2.112], [-2.085, -3.612, 2.112], [-2.085, -10.835, 2.112], [0.0, 0.0, 2.112], [-4.17, -7.223, 4.666], [-6.256, -3.612, 4.666], [0.0, -7.223, 4.666], [-2.085, -3.612, 4.666], [-2.085, -10.835, 4.666], [0.0, 0.0, 4.666], [-6.256, -8.427, 5.5], [0.0, -4.816, 5.5], [-2.085, -8.427, 5.5], [-4.17, -4.816, 5.5], [-6.256, -1.204, 5.5], [-2.085, -1.204, 5.5], [-2.102, -8.394, 7.993], [-6.255, -8.434, 8.007], [-0.012, -4.867, 8.039], [-4.273, -4.754, 8.107], [-6.23, -1.132, 8.064], [-2.072, -1.274, 8.111], [-6.397, -3.516, 8.814], [-2.029, -10.787, 8.86], [-4.19, -7.202, 8.83], [-0.001, -7.279, 8.866], [-0.008, -0.009, 8.943], [-2.085, -3.687, 8.978], [-1.921, -5.054, 11.196], [0.248, -2.495, 11.172], [-2.074, -10.262, 11.363], [-0.055, -7.708, 11.395], [-6.219, -10.049, 11.392], [-4.058, -7.608, 11.366], [-4.166, -3.078, 11.988], [-6.282, -5.426, 12.014], [-6.183, -7.781, 12.741], [-3.88, -5.558, 12.718], [-2.086, -7.936, 12.857], [-1.788, -3.273, 12.802], [0.05, -9.747, 12.884], [-4.162, -9.719, 12.87], [-0.179, -5.761, 12.877], [-6.508, -3.222, 12.888], [0.033, -0.958, 13.027], [-4.154, -1.002, 13.113], [-6.243, -5.486, 14.494], [-4.134, -3.303, 14.49], [-2.045, -1.138, 14.533], [-6.253, -1.141, 14.551], [-4.145, -7.68, 14.563], [-2.074, -5.53, 14.523], [-0.002, -7.691, 14.577], [0.003, -3.347, 14.554], [-6.238, -9.785, 14.61], [-2.071, -9.811, 14.633], [-4.157, -5.489, 15.979], [-6.232, -7.653, 16.027], [-6.239, -3.339, 16.022], [-2.072, -3.321, 16.029], [-2.085, -7.674, 16.08], [0.011, -5.519, 16.042], [-4.166, -9.82, 16.103], [0.023, -9.824, 16.094], [0.015, -1.149, 16.107], [-4.156, -1.156, 16.102], [-2.077, -5.485, 17.628], [-2.072, -1.162, 17.644], [-4.156, -3.33, 17.597], [-6.237, -5.489, 17.597], [0.018, -7.657, 17.648], [-2.074, -9.825, 17.682], [-6.24, -1.159, 17.654], [0.016, -3.325, 17.632], [-4.161, -7.65, 17.661], [-6.24, -9.821, 17.683], [-4.156, -5.488, 19.144], [-4.159, -1.151, 19.196], [-6.24, -3.32, 19.162], [0.016, -5.488, 19.146], [-2.073, -7.657, 19.184], [-4.157, -9.822, 19.229], [0.017, -1.154, 19.201], [-2.071, -3.324, 19.167], [-6.239, -7.655, 19.174], [0.013, -9.821, 19.207], [-2.078, -5.49, 20.715], [-2.072, -1.154, 20.718], [-4.157, -3.324, 20.706], [-6.235, -5.487, 20.705], [0.013, -7.656, 20.705], [-2.078, -9.823, 20.75], [-6.242, -1.152, 20.749], [0.017, -3.318, 20.707], [-4.158, -7.658, 20.762], [-6.24, -9.825, 20.761]]}}], "notes_on_the_results": {"notes": ["in cell 1 the two interfaces together are rich in the semiconductor's anions, as the search could choose among a face's endings and add atoms; a real contact with fewer to draw on could have another barrier", "at electron barriers under 0.18 eV the Fermi level is inside r²SCAN's own conduction band, whose electrons may hold the barrier up", "the search could add or remove atoms at the chemical potentials given, as if from a reservoir, and the interface energy includes what that gained; had the two crystals been their only source, with pure elements left over, the same cells would give 1.45 J/m², or less if those elements reacted in turn", "the calculated gap is 0.2 to 0.4 eV narrower than the measured one"]}, "run_times": ["structure search with the learned potential PET-MAD, 2 runs (85 to 183 atoms): 329 to 973 s each on 16 vCPUs (AMD EPYC, Intel Xeon).", "r²SCAN relaxation in our DFT code (183 atoms): 1,188 s on 16 vCPUs (AMD EPYC).", "r²SCAN single point in our DFT code (183 atoms): 703 s on 60 vCPUs (AMD EPYC)."]}